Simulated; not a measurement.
{"formula": "TbYGeBr2", "space_group": "P3m1", "property": "effective masses", "method": {"name": "r²SCAN+rVV10 without spin–orbit coupling or phonons, as the bare bands' conductivity masses, averaged over each edge's carriers at 300 K", "program": "Our DFT code and BoltzTraP2 26.3.1"}, "notes": ["A carrier's mass is the harmonic mean over directions.", "The distance to the next band is the least at one k-point, among the states within 0.1 eV of the edge.", "Real 4f levels, which are left out, can lie within the gap, and then take the place of a band edge.", "Spin–orbit coupling splits a degenerate valence top, and can make the holes' density-of-states mass lighter.", "The remaining notes are on the crystal's structure and ground state.", "Tb is calculated as trivalent, with its 4f electrons held in the core, so their moment and levels are left out. Its PAW file is pslibrary's, regenerated with an added f projector that was set by agreement with VASP."], "caution": "Some of these results are doubtful; see the notes after them.", "values": {"electron_mass_mₑ": 0.31, "electron_masses_by_direction_mₑ": {"in the ab plane": 0.23, "along c": 1.1}, "electron_density_of_states_mass_mₑ": 1.1, "effective_density_of_conduction_states_at_300_K_per_cm3": 2.8e+19, "conduction_bottom_at": "M", "distance_to_the_next_conduction_band_eV": 2.43, "hole_mass_mₑ": 1.1, "hole_masses_by_direction_mₑ": {"in the ab plane": 0.74, "along c": 17}, "hole_density_of_states_mass_mₑ": 2.4, "effective_density_of_valence_states_at_300_K_per_cm3": 9.4e+19, "valence_top_at": "Γ", "distance_to_the_next_valence_band_eV": 0.0}, "structure": {"cell": {"a": 4.122, "c": 9.796}, "sites": [["Tb", "1a", 0, 0, 0], ["Y", "1b", "1/3", "2/3", 0.325], ["Ge", "1c", "2/3", "1/3", 0.1626], ["Br", "1a", 0, 0, 0.5031], ["Br", "1b", "1/3", "2/3", 0.8211]], "relaxed_in": "r²SCAN+rVV10", "starting_structure": "a calculated one from the Open Quantum Materials Database"}, "ground_state": {"method": "r²SCAN+rVV10", "program": "our DFT code", "energy_above_hull_meV_per_atom": 0, "magnetic_order_without_4f_moments": "none"}, "notes_on_the_results": {"notes": ["Two bands meet at the valence top, to within 5 meV.", "The gap of these bands, 0.26 eV, is well under HSE06's, 0.45, so a light band's mass is probably too light.", "The remaining notes are on the crystal's structure and ground state.", "In r²SCAN+rVV10, a gap as narrow as this crystal's is often half the real one, or less."], "on_the_method": {"known_error": "These bands' gap is far from HSE06's, which our tests don't cover, and a light band's mass can then be off by a factor of two or more."}}, "run_times": {"this_property": ["Our DFT code, r²SCAN+rVV10 single point with band energies (5 atoms, 243 k-points, bands at 54 k-points): 19 s on 4 vCPUs (Intel Xeon).", "Our DFT code, r²SCAN+rVV10 single point with band energies, 5 runs (5 atoms, 243 k-points): from 8 s (bands at 252 k-points) to 15 s (bands at 254 k-points) on 16 vCPUs (Intel Xeon), summing to 54 s.", "BoltzTraP2, band interpolation and Boltzmann transport (5 atoms, 3 bands, 737 irreducible k-points): 33 s on 4 vCPUs (AMD EPYC).", "Together these used 18 vCPU-minutes."]}}